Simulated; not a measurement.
{"formula": "BaAgBi3", "space_group": "Pmn2_1", "property": "optical response and colour of a metal", "method": {"name": "r²SCAN+rVV10", "program": "dft", "known_error": "In our tests on 21 metals, its reflectance near 633 nm missed the measured one by 4 percentage points in the median, but by 19 to 28 in copper, TiN and AuAl₂, and in an earlier test by 38 in VN."}, "notes": ["The spectrum is that of independent particles, without local fields or spin–orbit coupling. The free electrons' damping isn't calculated, but taken as 0.1 eV. The transitions between bands are smeared by 0.1 eV, and their lifetimes, which would smooth peaks and dips, are left out.", "A reflectance is a flat surface's at normal incidence, and the colour is that of its mirror reflection in daylight. They and ε are means over polarisations. The film is free-standing and has that mean ε, and the sunlight is AM1.5G. The sphere is far smaller than the wavelength, and a value for a range is a mean over photon energy. The dip is the lowest clear local minimum from 390 to 750 nm, and its place is only rough.", "r²SCAN+rVV10 puts the filled d bands of Ag too high, so any transitions from them begin too low, in a true metal by some tenths of an eV.", "The lowest plasmon is taken as the first energy at which ε₁ rises through zero with an ε₂ under 2, or under 5 if that zero is sharp. The strongest peak of energy loss can lie far higher. Over 8 eV ε₁ often grazes zero, so the plasmon can be many eV wide, and another zero could have counted. Its energy hasn't been tested against measurement."], "values": {"unscreened_plasma_energy_of_free_electrons_eV": 2.99, "least_unscreened_plasma_energy_over_polarisations_eV": 2.71, "polarisation_of_plasmon_and_onset": "along a", "lowest_plasmon_eV": 10.71, "interband_onset_eV": null, "reflectance_percent": {"450 nm": 49, "550 nm": 52, "633 nm": 55, "650 nm": 55}, "permittivity_at_633_nm": {"ε1": -3.0, "ε2": 18}, "dip_in_reflectance": {"wavelength_nm": 400, "reflectance_percent": 47}, "interband_ε2": {"0.5 eV": 55, "0.75 eV": 40, "1 eV": 35, "1.25 eV": 31, "1.5 eV": 24, "2 eV": 18, "3 eV": 12, "5 eV": 6.0}, "plasmonic_quality_−ε1/ε2_at_633_nm": 0.17, "colour_CIELAB": {"L*": 78, "a*": 0, "b*": 4, "C*": 4}, "sunlight_absorbed_by_an_opaque_piece_percent": 43, "daylight_through_a_10_nm_film_percent": 27, "width_of_hyperbolic_range_eV": 0.0, "absorption_of_a_small_sphere_in_water_um2_per_um3": {"400 to 700 nm": 17, "700 to 1350 nm": 5.2}, "mean_interband_ε2_from_800_to_2500_nm": 36}, "structure": {"cell": {"a": 6.847, "b": 6.914, "c": 6.891}, "sites": [["Ba", "2a", 0, 0.2326, 0], ["Ag", "2a", 0, 0.6283, 0.3222], ["Bi", "2a", 0, 0.9133, 0.6207], ["Bi", "4b", 0.2451, 0.2912, 0.479]], "relaxed_in": "r²SCAN+rVV10", "starting_structure": "a calculated one from the Alexandria database"}, "ground_state": {"method": "r²SCAN+rVV10", "program": "dft", "energy_above_hull_meV_per_atom": 93, "magnetic_order": "none"}, "notes_on_the_results": {"notes": ["The free electrons' plasma energy is 2.99 eV (3.3 along a, 2.7 along b and 2.9 along c). The plasmon is given for light polarised along a, where the crystal conducts best. That polarisation's ε₁ first rises through zero at 0.91 eV, but with an ε₂ of 45 that is too damped to count as a plasmon. The lowest zero that is sharp, or has little loss, is the plasmon at 10.71 eV.", "For light polarised along a, the ε₂ of the transitions between bands is already over 1 at 0.3 eV, the lowest energy that is looked at, so no onset is given. A clear window, in which it stays under 1 just above the plasmon, is looked for only where the plasmon lies under 5 eV.", "At 633 nm, by axis, ε is −8.1 + 22i along a, −3.3 + 18i along b and 2.3 + 15i along c. Depending on the polarisation, it reflects 63% along a, 56% along b and 46% along c, a contrast of 17 points.", "The absorption of a small sphere of it in water has no strong, clear peak between 0.5 and 5 eV, but rises to 89 μm² per μm³ by 5 eV. The sphere's plasmon needs ε₁ near −3.5 and a small ε₂.", "From 1.82 eV to 3.62 eV, ε₁ is negative for one polarisation and positive for another, and that is the widest of several such stretches. But to count as hyperbolic it has to be larger in size than ε₂ in both, and no such range is 0.05 eV wide. Within that stretch it comes nearest at 2.88 eV, where ε is −6.0 + 11i along a, 0.44 + 14i along b and 2.7 + 11i along c."]}, "run_times": {"this_property": ["r²SCAN+rVV10 single point with independent-particle optics (10 atoms, 200 k-points, 100-point k-mesh for the optics, 174 bands, k·p interpolation between the k-points): 3.3 min on 4 vCPUs (Intel Xeon)."]}}